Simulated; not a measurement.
{"formula": "Cs2NaRhH6", "space_group": "P-3m1", "property": "band gap under pressure", "method": {"name": "r²SCAN, from cells of slightly less and more volume with the shape and atoms relaxed, at 0 K", "program": "dft", "known_error": "In our tests of r²SCAN on nine mostly stiff crystals without moments, the gap's dE/d ln V was on average 1.0 eV from the measured one and its dE/dP 7 meV per GPa, though a soft crystal's error per GPa can be many times that."}, "notes": ["The remaining notes are on the crystal's structure and ground state.", "The gap in r²SCAN is typically 20 to 30% too narrow, by our tests."], "caution": "Some of these results are doubtful; see the notes after them.", "values": {"gap_slope_with_pressure_meV_per_GPa": 79.4, "gap_slope_with_log_volume_eV": -0.95, "least_direct_gap_slope_with_log_volume_eV": -0.94, "hydrostatic_bulk_modulus_GPa": 12.0}, "structure": {"cell": {"a": 6.345, "c": 5.561}, "sites": [["Cs", "2d", "1/3", "2/3", 0.2931], ["Na", "1a", 0, 0, 0], ["Rh", "1b", 0, 0, 0.5], ["H", "6i", 0.1259, 0.8741, 0.6701]], "relaxed_in": "r²SCAN", "starting_structure": "a calculated one from the Alexandria database"}, "ground_state": {"method": "r²SCAN", "program": "dft", "energy_above_hull_meV_per_atom": 0, "band_gap_eV": 3.27, "magnetic_order": "none"}, "notes_on_the_results": {"notes": ["With 2% less and more volume (steps of 0.02 in ln V), and the shape and atoms relaxed, the pressure changes by +0.25 and −0.23 GPa, which is a bulk modulus of 12.0 GPa. Each 1% of volume changes a by 0.35% and c by 0.30%.", "The r²SCAN gap changes by +19 meV when squeezed and by −19 meV when stretched, so dE/d ln V is −0.95 eV and dE/dP is 79.4 meV per GPa.", "The least direct gap changes by +19 meV when squeezed and by −19 meV when stretched, so its dE/d ln V is −0.94 eV and its dE/dP is 78.3 meV per GPa.", "A slope of under 1 eV in the volume is within the method's error, so even its sign is unsure."]}, "run_times": {"this_property": ["r²SCAN relaxation in a fixed cell, 5 runs (10 atoms, 243 k-points): from 3 s (1 step) to 13 s (3 steps) on 16 vCPUs (Intel Xeon), summing to 42 s.", "r²SCAN single point with band energies, 3 runs (10 atoms, bands at 51 k-points): from 14 s (4×4×4 k-mesh) to 16 s (48 k-points) on 4 vCPUs (Intel Xeon), summing to 44 s.", "Together these used 14 vCPU-minutes."]}}